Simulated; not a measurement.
{"formula": "Th2CoC", "space_group": "Cmcm", "property": "electric field gradients and quadrupole couplings", "method": {"name": "r²SCAN", "program": "dft", "known_error": "In our tests on 74 crystals, 83 quadrupole couplings of various elements lay typically 10% from the measured ones, and within 25% four times in five, though small ones can be far off."}, "notes": ["The gradients are for atoms at rest. Vzz is the tensor's principal value of largest size. A coupling is the size of eQVzz/h, for the isotope's tabulated quadrupole moment Q (Stone, IAEA, INDC(NDS)-0833, 2021). A site's number counts its element's sites in the structure's order.", "Spin–orbit coupling is left out, which can move the gradients at and beside Th. In our tests it moved some heavy elements' by next to nothing, and Bi's in Bi₂Se₃ by over half.", "We haven't compared a gradient at Th1 and Th2 with measurement, so the known error doesn't cover it.", "The remaining notes are on the crystal's structure and ground state.", "r²SCAN puts the magnetic metals Cr, Fe and Co too low in energy beside many of their compounds, so one that has been made can seem unstable, most of all where that element is among its competing phases."], "caution": "Some of these results are doubtful; see the notes after them.", "structure": {"cell": {"a": 3.776, "b": 21.961, "c": 3.813}, "sites": [["Th", "4c", 0, 0.0713, 0.25], ["Th", "4c", 0, 0.3084, 0.25], ["Co", "4c", 0, 0.4575, 0.25], ["C", "4c", 0, 0.1903, 0.25]], "relaxed_in": "r²SCAN", "starting_structure": "a calculated one from the Alexandria database"}, "values": {"sites": {"Th1": {"Vzz_1e21_V_per_m2": -52.5, "asymmetry": 0.39, "isotope": "229Th", "quadrupole_coupling_size_MHz": 3951, "highest_NQR_line_MHz": 1152}, "Th2": {"Vzz_1e21_V_per_m2": 35.7, "asymmetry": 0.08, "isotope": "229Th", "quadrupole_coupling_size_MHz": 2686, "highest_NQR_line_MHz": 805}, "Co": {"Vzz_1e21_V_per_m2": -3.67, "asymmetry": 0.83, "Vzz_axis": "along b", "isotope": "59Co", "quadrupole_coupling_size_MHz": 37.3, "highest_NQR_line_MHz": 7.41}, "C": {"Vzz_1e21_V_per_m2": 0.33, "asymmetry": 0.28}}}, "ground_state": {"method": "r²SCAN", "program": "dft", "energy_above_hull_meV_per_atom": 9, "magnetic_order": "none"}, "notes_on_the_results": {"notes": ["By Löwdin's projections, Co's d orbitals hold 7.98 electrons, and dxy + dx²−y² − (dxz + dyz)/2 − dz² is +0.04, with z along the axis of Vzz. These counts move charge from anions to cations, so they compare only between sites with like neighbours, and to about 0.03 electron. A positive imbalance makes Vzz more positive, but uneven p orbitals, which aren't counted, often outweigh it.", "At Th1, Th2 and C, a coarser mesh of k-points may change the gradient by up to a quarter, or by 0.04 × 10²¹ V/m² where it is small.", "Where the asymmetry is near 1, Vzz's sign and axis say little."]}, "run_times": {"this_property": ["r²SCAN single point with electric field gradients, 2 runs (8 atoms): 16 s (2,700 k-points) and 27 s (1,512 k-points) on 16 vCPUs.", "r²SCAN single point (8 atoms, 640 k-points): 62 s on 4 vCPUs (Intel Xeon).", "Together these used 16 vCPU-minutes."]}}